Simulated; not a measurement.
{"material": "amorphous Ti₅₁Nb₃₅Ta₁₄ oxide", "family": "optical oxide films and glasses", "design": {"base": "Ti", "second": "Ta", "second_percent": 14, "third": "Nb", "third_percent": 35, "fourth": null, "fourth_percent": 0}, "nominal_atomic_percent": {"Nb": 10.79, "O": 69.18, "Ta": 4.31, "Ti": 15.72}, "method": "One cell of this glass, which learned potentials quenched from the melt and DFT then relaxed. One cell's values scatter about the glass's. Springs kept the hot anions from pairing. So fast a quench leaves more disorder than a real glass has, and the composition may really crystallise or unmix. VASP then calculated the cells in r²SCAN+rVV10 at one k-point, without spin. A learned potential proposes how the ions follow a strain or a field, and directions in which it slides are pinned. That can leave one cell's modulus a fifth too high. The moduli are Voigt's averages, an upper bound. Neighbours are counted within 1.32 times the cation's usual distance to its three nearest anions, and their means are over the cations. The mean bond length averages each kind of bond's median. The formation energy is from the elements' crystals and molecules, with no correction. The electrons' responses are plain r²SCAN's. The spectrum is of independent electrons on a finer mesh, with the empty bands raised by HSE06's shift. Tauc's line is fitted where α is 30,000 to 200,000 per cm, and no gap is given where it ends well below the cells' lowest transitions. The index is at 633 nm, from ε∞ in a finite field, with that spectrum's dispersion.", "check_against_measurements": {"summary": "Against measurements on dense films and bulk glasses of oxides and oxynitrides, this method's mean error, and its root-mean-square error in a change, were: density 1% low and 5% (45 cases); Young's modulus 18% low and 21% (29 cases); index 1% high and 3% (34 cases); dielectric constant κ 3% low and 37% (76 cases); Tauc gap 13% low and 23% (31 cases, and 1 with no value). Over amorphous materials of all sorts, they were 1% high and 2% for 50 bond lengths, and 1% high and 13% for 53 coordination numbers. No formation energy or thermal conductivity was compared.", "properties": {"density": {"bar": "met", "least_change_taken_as_resolved": "12%"}, "Young's modulus": {"bar": "missed, with an error in a change of 21% (23% among films), against a bar of 11% and 64% for predicting no change", "least_change_taken_as_resolved": "26%"}, "refractive index": {"bar": "missed, with an error in a change of 4.1% among films, against a bar of 3.5% and 19% for predicting no change", "least_change_taken_as_resolved": "7%"}, "dielectric constant κ": {"bar": "missed, with an error in a change of 37% (45% among films), against a bar of 15% and 90% for predicting no change", "least_change_taken_as_resolved": "57%"}, "Tauc gap": {"bar": "missed, with an error in a change of 23%, against a bar of 9% and 39% for predicting no change", "least_change_taken_as_resolved": "26%"}, "mean bond length": {"bar": "missed, with an error in a change of 2.7% among films, against a bar of 2% and 22% for predicting no change", "least_change_taken_as_resolved": "4%"}, "mean coordination number": {"bar": "missed, with an error in a change of 13% (15% among films), against a bar of 10% and 69% for predicting no change", "least_change_taken_as_resolved": "17%"}}}, "atoms_in_the_cell": {"Nb": 11, "O": 72, "Ta": 5, "Ti": 16}, "density_g_per_cm3": 4.816, "youngs_modulus_gpa": 94.447, "mean_coordination": 5.625, "mean_bond_length_angstrom": 1.963, "formation_energy_ev_per_atom": -3.073, "static_dielectric_constant": 25.138, "refractive_index": 2.29, "tauc_gap_ev": 4.107, "bulk_modulus_gpa": 72.885, "shear_modulus_gpa": 36.778, "electronic_dielectric_constant": 4.956, "hse06_gap_between_levels_at_gamma_ev": 4.058, "failures": [], "structure_from_the_learned_potential": {"cubic_cell_side_angstrom": 10.98, "positions_angstrom": {"Nb": [[5.197, 10.979, 4.48], [0.472, 9.66, 1.221], [9.531, 8.565, 6.468], [6.361, 4.378, 3.739], [9.387, 3.625, 4.54], [7.866, 8.923, 0.437], [8.62, 6.095, 9.231], [10.036, 2.611, 8.718], [0.69, 10.309, 9.002], [3.637, 6.748, 8.873], [4.004, 10.387, 9.499]], "O": [[0.664, 0.162, 10.832], [5.493, 8.196, 6.473], [3.447, 1.442, 4.126], [5.221, 0.012, 0.048], [9.657, 10.063, 5.355], [10.406, 9.485, 7.973], [2.214, 8.48, 4.374], [2.555, 2.099, 6.876], [10.054, 6.94, 2.652], [3.881, 6.757, 4.842], [7.421, 3.698, 5.401], [7.423, 9.466, 9.777], [3.245, 9.508, 0.101], [7.36, 4.739, 9.528], [5.111, 5.602, 10.431], [0.377, 1.119, 8.421], [0.301, 9.447, 3.223], [9.982, 6.871, 7.741], [5.408, 3.112, 2.301], [10.936, 2.316, 5.139], [5.367, 10.486, 8.267], [3.104, 1.096, 9.739], [7.87, 3.079, 2.964], [6.144, 5.985, 4.694], [9.561, 9.581, 1.004], [7.422, 7.266, 8.508], [6.454, 9.394, 1.483], [2.949, 6.612, 10.772], [1.198, 0.259, 4.934], [1.872, 5.376, 6.309], [7.914, 7.033, 0.417], [10.846, 7.657, 5.37], [3.318, 4.768, 2.033], [8.204, 7.372, 5.818], [0.628, 8.744, 10.304], [0.832, 5.238, 0.893], [10.462, 3.908, 3.028], [3.761, 1.649, 1.353], [3.597, 3.747, 9.018], [8.346, 5.225, 3.711], [1.695, 10.959, 2.021], [6.234, 5.521, 2.086], [4.838, 5.664, 7.944], [1.199, 7.881, 1.5], [4.44, 7.655, 1.77], [8.624, 1.614, 4.834], [10.203, 4.75, 5.801], [3.986, 10.166, 2.881], [7.582, 1.278, 0.963], [2.92, 7.661, 7.336], [1.429, 6.251, 8.886], [3.667, 10.15, 5.4], [6.115, 3.045, 7.636], [2.39, 9.978, 8.39], [2.122, 3.578, 4.186], [1.523, 5.946, 3.618], [9.502, 2.482, 10.33], [4.641, 8.263, 9.246], [5.658, 2.819, 10.443], [0.781, 3.68, 8.081], [9.597, 4.574, 8.36], [9.762, 0.669, 2.798], [7.837, 9.543, 7.104], [7.553, 7.782, 3.205], [1.385, 2.721, 10.406], [10.105, 6.477, 10.374], [4.522, 4.086, 4.361], [6.036, 1.022, 5.795], [1.72, 2.689, 1.999], [8.661, 1.922, 7.595], [6.191, 9.493, 4.464], [6.171, 0.806, 2.967]], "Ta": [[4.54, 5.915, 1.187], [0.967, 6.779, 10.786], [5.575, 4.159, 9.019], [5.728, 1.683, 0.897], [0.253, 5.414, 7.363]], "Ti": [[8.011, 1.324, 2.748], [7.257, 2.196, 6.464], [3.573, 2.868, 2.882], [8.32, 6.482, 2.374], [2.3, 2.612, 8.736], [2.222, 10.177, 3.788], [2.87, 5.286, 4.804], [10.267, 0.573, 4.52], [1.116, 4.416, 2.456], [4.578, 9.452, 1.359], [1.902, 2.003, 5.267], [6.709, 7.668, 4.936], [0.477, 7.587, 3.649], [1.997, 1.491, 0.563], [3.667, 8.264, 5.836], [6.517, 8.941, 8.031]]}}, "structure_relaxed_by_dft": {"cubic_cell_side_angstrom": 10.985, "positions_angstrom": {"Nb": [[5.161, 0.009, 4.491], [0.471, 9.676, 1.201], [9.543, 8.521, 6.477], [6.351, 4.364, 3.719], [9.372, 3.64, 4.595], [7.856, 8.959, 0.454], [8.652, 6.149, 9.257], [10.077, 2.61, 8.784], [0.721, 10.312, 8.982], [3.684, 6.742, 8.887], [4.015, 10.396, 9.495]], "O": [[0.651, 0.173, 10.814], [5.496, 8.208, 6.489], [3.45, 1.45, 4.101], [5.213, 0.015, 0.032], [9.688, 10.037, 5.363], [10.473, 9.425, 7.962], [2.214, 8.467, 4.366], [2.616, 2.072, 6.86], [10.074, 6.923, 2.653], [3.884, 6.762, 4.874], [7.383, 3.706, 5.416], [7.41, 9.496, 9.8], [3.254, 9.503, 0.086], [7.389, 4.746, 9.435], [5.129, 5.602, 10.428], [0.352, 1.088, 8.378], [0.312, 9.449, 3.21], [9.952, 6.84, 7.744], [5.397, 3.116, 2.281], [10.957, 2.331, 5.179], [5.382, 10.492, 8.265], [3.084, 1.104, 9.732], [7.837, 3.055, 2.993], [6.154, 5.999, 4.651], [9.566, 9.605, 1.008], [7.43, 7.289, 8.533], [6.44, 9.424, 1.506], [2.968, 6.604, 10.784], [1.198, 0.277, 4.914], [1.885, 5.366, 6.295], [7.888, 7.068, 0.428], [10.849, 7.633, 5.36], [3.31, 4.767, 2.039], [8.193, 7.368, 5.808], [0.689, 8.77, 10.319], [0.813, 5.235, 0.883], [10.447, 3.894, 3.069], [3.734, 1.676, 1.31], [3.603, 3.786, 9.013], [8.342, 5.208, 3.703], [1.685, 10.975, 1.997], [6.208, 5.512, 2.085], [4.89, 5.68, 7.932], [1.214, 7.883, 1.517], [4.44, 7.658, 1.794], [8.633, 1.635, 4.901], [10.146, 4.74, 5.878], [3.944, 10.169, 2.873], [7.579, 1.246, 0.981], [2.933, 7.645, 7.356], [1.424, 6.248, 8.905], [3.633, 10.17, 5.408], [6.046, 2.999, 7.625], [2.429, 9.989, 8.363], [2.114, 3.574, 4.157], [1.531, 5.933, 3.619], [9.51, 2.359, 10.373], [4.665, 8.27, 9.26], [5.681, 2.829, 10.451], [0.834, 3.632, 7.985], [9.766, 4.604, 8.568], [9.748, 0.665, 2.856], [7.867, 9.55, 7.109], [7.586, 7.806, 3.2], [1.336, 2.732, 10.332], [10.1, 6.609, 10.416], [4.519, 4.079, 4.365], [6.073, 0.972, 5.794], [1.696, 2.712, 1.961], [8.679, 2.06, 7.612], [6.107, 9.468, 4.427], [6.141, 0.808, 2.966]], "Ta": [[4.519, 5.923, 1.178], [0.976, 6.795, 10.814], [5.603, 4.162, 9.011], [5.72, 1.675, 0.896], [0.301, 5.395, 7.402]], "Ti": [[8.0, 1.301, 2.754], [7.249, 2.202, 6.483], [3.554, 2.867, 2.85], [8.342, 6.489, 2.385], [2.343, 2.617, 8.694], [2.19, 10.176, 3.765], [2.901, 5.278, 4.8], [10.25, 0.583, 4.584], [1.077, 4.422, 2.469], [4.567, 9.452, 1.369], [1.898, 2.015, 5.264], [6.691, 7.674, 4.927], [0.506, 7.59, 3.643], [1.957, 1.525, 0.515], [3.663, 8.278, 5.85], [6.533, 8.954, 8.025]]}}, "run_times": ["melt and quench on the learned potential PET-MAD-S 1.6, 6 runs (97 to 104 atoms): 7,587 to 10,010 s each on 4 vCPUs (AMD EPYC).", "r²SCAN+rVV10 relaxation in VASP, 6 runs (97 to 104 atoms): 351 to 4,065 s each on 16 vCPUs (AMD EPYC, Intel Xeon).", "r²SCAN response to a field in VASP, 4 runs (97 to 104 atoms): 2,014 to 4,780 s each on 16 vCPUs (AMD EPYC, Intel Xeon).", "r²SCAN+rVV10 force constants in VASP, 4 runs (97 to 104 atoms): 649 to 964 s each on 16 vCPUs (AMD EPYC, Intel Xeon).", "r²SCAN+rVV10 elastic constants in VASP, 5 runs (97 to 104 atoms): 1,034 to 1,301 s each on 16 vCPUs (AMD EPYC, Intel Xeon).", "HSE06 levels in VASP, 4 runs (97 to 104 atoms): 209 to 343 s each on 16 vCPUs (AMD EPYC, Intel Xeon).", "r²SCAN optical spectrum in VASP, 4 runs (97 to 104 atoms): 534 to 812 s each on 16 vCPUs (AMD EPYC, Intel Xeon).", "r²SCAN+rVV10 elastic constants in VASP, with no result: 1,729 s on 16 vCPUs (AMD EPYC)."]}